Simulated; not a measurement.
{"formula": "La2Ir4CuSi3", "space_group": "P-4m2", "property": "electric field gradients and quadrupole couplings", "method": {"name": "r²SCAN", "program": "dft", "known_error": "These runs use's own PAW data, which differ from the ground state's."}, "notes": ["The gradients are for atoms at rest. Vzz is the tensor's principal value of largest size. A coupling is the size of eQVzz/h, for the isotope's tabulated quadrupole moment Q (Stone, IAEA, INDC(NDS)-0833, 2021). A site's number counts its element's sites in the structure's order.", "Spin–orbit coupling is left out, which can move the gradients at and beside Ir. In our tests it moved some heavy elements' by next to nothing, and Bi's in Bi₂Se₃ by over half."], "caution": "Some of these results are doubtful; see the notes after them.", "values": {"sites": {"La": {"Vzz_1e21_V_per_m2": -4.26, "asymmetry": 0.82, "isotope": "139La", "quadrupole_coupling_size_MHz": 21.2, "highest_NQR_line_MHz": 4.22}, "Ir1": {"Vzz_1e21_V_per_m2": 9.16, "asymmetry": 0.0, "Vzz_axis": "along c", "isotope": "191Ir", "quadrupole_coupling_size_MHz": 181, "highest_NQR_line_MHz": 90.4}, "Ir2": {"Vzz_1e21_V_per_m2": 10.7, "asymmetry": 0.0, "Vzz_axis": "along c", "isotope": "191Ir", "quadrupole_coupling_size_MHz": 212, "highest_NQR_line_MHz": 106}, "Ir3": {"Vzz_1e21_V_per_m2": 19.1, "asymmetry": 0.84, "Vzz_axis": "at right angles to c", "isotope": "191Ir", "quadrupole_coupling_size_MHz": 377, "highest_NQR_line_MHz": 209}, "Cu": {"Vzz_1e21_V_per_m2": -1.06, "asymmetry": 0.0, "isotope": "63Cu", "quadrupole_coupling_size_MHz": 5.65, "highest_NQR_line_MHz": 2.83}, "Si1": {"Vzz_1e21_V_per_m2": -1.98, "asymmetry": 0.0}, "Si2": {"Vzz_1e21_V_per_m2": -1.92, "asymmetry": 0.11}}}, "structure": {"cell": {"a": 4.17, "c": 10.109}, "sites": [["La", "2g", 0, 0.5, 0.2572], ["Ir", "1a", 0, 0, 0], ["Ir", "1b", 0.5, 0.5, 0], ["Ir", "2g", 0, 0.5, 0.6347], ["Cu", "1c", 0.5, 0.5, 0.5], ["Si", "1d", 0, 0, 0.5], ["Si", "2g", 0, 0.5, 0.8754]], "relaxed_in": "r²SCAN", "starting_structure": "a calculated one from the Alexandria database"}, "ground_state": {"method": "r²SCAN", "program": "dft", "energy_above_hull_meV_per_atom": 41, "magnetic_order": "none"}, "notes_on_the_results": {"notes": ["By Löwdin's projections in the DFT code, Ir1's d orbitals hold 8.07 electrons, and dxy + dx²−y² − (dxz + dyz)/2 − dz² is −0.20, with z along the axis of Vzz; Ir2's d orbitals hold 8.08 electrons, and dxy + dx²−y² − (dxz + dyz)/2 − dz² is −0.22, with z along the axis of Vzz; Ir3's d orbitals hold 8.18 electrons, and dxy + dx²−y² − (dxz + dyz)/2 − dz² is −0.14, with z along the axis of Vzz. These counts move charge from anions to cations, so they compare only between sites with like neighbours, and to about 0.03 electron. A positive imbalance makes Vzz more positive, but uneven p orbitals, which aren't counted, often outweigh it.", "The gradient at Ir1, Ir2 and Ir3 is less sure than the known error says.", "At La, Cu, Si1 and Si2, a coarser mesh of k-points may change the gradient by up to a quarter, or by 0.04 × 10²¹ V/m² where it is small.", "Where the asymmetry is near 1, Vzz's sign and axis say little."]}, "run_times": {"this_property": ["r²SCAN single point with electric field gradients (10 atoms, 2,250 k-points): 4.2 min on 4 vCPUs (Intel Xeon).", "r²SCAN single point with electric field gradients on a coarser k-mesh as a check (10 atoms, 1,024 k-points): 81 s on 4 vCPUs (Intel Xeon).", "r²SCAN single point (10 atoms, 486 k-points): 40 s on 4 vCPUs (AMD EPYC).", "Together these used 25 vCPU-minutes."]}}